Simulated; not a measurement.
{"formula": "ScRh6Sb4", "space_group": "P-6m2", "property": "Mössbauer parameters", "of": {"nucleus": "121Sb"}, "method": {"name": "r²SCAN", "program": "dft", "known_error": "In our tests its isomer shifts missed 16 measured ones by 0.5 mm/s on average, and its quadrupole couplings missed 83 measured ones of various elements, three of them Sb's, by 10% in the median."}, "notes": ["The parameters are for atoms at rest. Velocities are for the γ ray of 37.13 keV. The coupling is eQVzz, for the ground level's tabulated quadrupole moment Q of −543 mb (Stone, IAEA, INDC(NDS)-0833, 2021). A site's number counts its element's sites in the structure's order.", "The isomer shift is against InSb, from the density at the nucleus by a straight line that is fitted to the measured shifts of 16 sites. In our tests that line put InSb itself at +0.47 mm/s, and not at zero. How well it ranks similar crystals hasn't been tested.", "Spin–orbit coupling is left out, which can move the gradients at and beside Sb. In our tests it moved some heavy elements' by next to nothing, and Bi's in Bi₂Se₃ by over half.", "Where the asymmetry is near 1, the signs and Vzz's axis say little."], "structure": {"cell": {"a": 7.616, "c": 3.889}, "sites": [["Sc", "1a", 0, 0, 0], ["Rh", "3j", 0.5343, 0.4657, 0], ["Rh", "3k", 0.1959, 0.8041, 0.5], ["Sb", "1c", "1/3", "2/3", 0], ["Sb", "3k", 0.812, 0.188, 0.5]], "relaxed_in": "r²SCAN", "starting_structure": "a calculated one from the Alexandria database"}, "values": {"sites": {"Sb1": {"isomer_shift_mm_per_s": 2.73, "quadrupole_coupling_mm_per_s": 1.4, "Vzz_1e21_V_per_m2": -3.2, "asymmetry": 0, "Vzz_axis": "along c"}, "Sb2": {"isomer_shift_mm_per_s": 2.2, "quadrupole_coupling_mm_per_s": 5.51, "Vzz_1e21_V_per_m2": -12.6, "asymmetry": 0.86, "Vzz_axis": "at right angles to c"}}, "mean_isomer_shift_mm_per_s": 2.34}, "ground_state": {"method": "r²SCAN", "program": "dft", "energy_above_hull_meV_per_atom": 86, "magnetic_order": "none"}, "notes_on_the_results": {"notes": ["By Löwdin's projections, Sb1's valence shell holds 1.50 s and 3.30 p electrons, of which the p orbital along the axis of Vzz holds 1.12 electrons, and the two across it 1.09 each on average; Sb2's valence shell holds 1.51 s and 3.37 p electrons, of which the p orbital along the axis of Vzz holds 1.15 electrons, and the two across it 1.11 each on average. These counts move charge from anions to cations, so they compare only between sites with like neighbours, and to about 0.03 electron. In our tests an imbalance of under 0.2 electron followed the gradient poorly. In a few test crystals an s electron was worth about −19 mm/s of shift, and a p electron +1."]}, "run_times": {"this_property": ["r²SCAN single point with electric field gradients (11 atoms, 1,296 k-points): 29 s on 16 vCPUs (Intel Xeon).", "r²SCAN single point with electric field gradients (11 atoms, 637 k-points): 53 s on 4 vCPUs (Intel Xeon).", "r²SCAN single point (11 atoms, 637 k-points): 68 s on 4 vCPUs (Intel Xeon).", "Together these used 16 vCPU-minutes."]}}